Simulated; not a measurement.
{"formula": "HfCoNiCu", "space_group": "Pmmm", "property": "electric field gradients and quadrupole couplings", "method": {"name": "r²SCAN", "program": "our DFT code", "known_error": "In our tests on 74 crystals, 83 quadrupole couplings of various elements lay typically 10% from the measured ones, and within 25% four times in five, though small ones can be far off."}, "notes": ["The gradients are for atoms at rest. Vzz is the tensor's principal value of largest size. A coupling is the size of eQVzz/h, for the isotope's tabulated quadrupole moment Q (Stone, IAEA, INDC(NDS)-0833, 2021).", "Spin–orbit coupling is left out, which can move the gradients at and beside Hf. In our tests it moved some heavy elements' by next to nothing, and Bi's in Bi₂Se₃ by over half.", "The gradient at Ni is less sure than the known error says. In our repeats of gradients over 0.3 × 10²¹ V/m² that passed our other checks, our DFT code's and VASP's sizes differed by over a quarter at 17 of 48 sites of Ni and 12 of 44 of Ir, against 4% of all others.", "The remaining notes are on the crystal's structure and ground state.", "r²SCAN puts the magnetic metals Cr, Fe and Co too low in energy beside many of their compounds, so one that has been made can seem unstable, most of all where that element is among its competing phases."], "caution": "Some of these results are doubtful; see the notes after them.", "structure": {"cell": {"a": 3.475, "b": 3.752, "c": 3.93}, "sites": [["Hf", "1a", 0, 0, 0], ["Co", "1f", 0.5, 0.5, 0], ["Ni", "1d", 0.5, 0, 0.5], ["Cu", "1g", 0, 0.5, 0.5]], "relaxed_in": "r²SCAN", "starting_structure": "a calculated one from the Alexandria database"}, "values": {"sites": {"Hf": {"Vzz_1e21_V_per_m2": -1.77, "asymmetry": 0.13, "isotope": "177Hf", "quadrupole_coupling_size_MHz": 144, "highest_NQR_line_MHz": 30.9}, "Co": {"Vzz_1e21_V_per_m2": -4.04, "asymmetry": 0.04, "isotope": "59Co", "quadrupole_coupling_size_MHz": 41.1, "highest_NQR_line_MHz": 8.8}, "Ni": {"Vzz_1e21_V_per_m2": -3.4, "asymmetry": 0.55, "isotope": "61Ni", "quadrupole_coupling_size_MHz": 13.3, "highest_NQR_line_MHz": 6.98}, "Cu": {"Vzz_1e21_V_per_m2": -1.87, "asymmetry": 0.91, "Vzz_axis": "along a", "isotope": "63Cu", "quadrupole_coupling_size_MHz": 9.93, "highest_NQR_line_MHz": 5.61}}}, "ground_state": {"method": "r²SCAN", "program": "our DFT code", "energy_above_hull_meV_per_atom": 117, "magnetic_order": "none"}, "notes_on_the_results": {"notes": ["By Löwdin's projections, Cu's d orbitals hold 9.66 electrons, and dxy + dx²−y² − (dxz + dyz)/2 − dz² is −0.04, with z along the axis of Vzz. These counts move charge from anions to cations, so they compare only between sites with like neighbours, and to about 0.03 electron. A positive imbalance makes Vzz more positive, but uneven p orbitals, which aren't counted, often outweigh it.", "At Hf, Co and Ni, a coarser mesh of k-points may change the gradient by up to a quarter, or by 0.04 × 10²¹ V/m² where it is small.", "Where the asymmetry is near 1, Vzz's sign and axis say little.", "The remaining notes are on the crystal's structure and ground state.", "Spin–orbit coupling takes the ground state's density of states at the Fermi level from 0.15 to 0.20 per eV per atom."]}, "run_times": {"this_property": ["Our DFT code, r²SCAN single point with electric field gradients, 2 runs (4 atoms): 22 s (7,616 k-points) and 45 s (19,320 k-points) on 16 vCPUs (AMD EPYC).", "Our DFT code, r²SCAN single point (4 atoms, 4,004 k-points): 49 s on 4 vCPUs (AMD EPYC).", "Together these used 21 vCPU-minutes."]}}